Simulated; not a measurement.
{"formula": "BaCo(CO3)2", "space_group": "P-1", "property": "electric field gradients and quadrupole couplings", "method": {"name": "r²SCAN+U (U = 2.3 eV on Co)", "program": "dft", "known_error": "In our tests on 74 crystals, none a known magnet or with a U, 83 quadrupole couplings lay typically 10% from the measured ones, but small ones can be far off, and in four salts with nearly degenerate d orbitals Fe's Mössbauer splittings were mostly 1.6 to 3 times too large."}, "notes": ["The gradients are for atoms at rest. Vzz is the tensor's principal value of largest size. A coupling is the size of eQVzz/h, for the isotope's tabulated quadrupole moment Q (Stone, IAEA, INDC(NDS)-0833, 2021). A site's number counts its element's sites in the structure's order.", "The gradients are those of the magnetic state, whose order, uneven filling of the orbitals or slight distortion can give a site a gradient or an asymmetry that the structure's symmetry forbids. Where it makes a site's atoms differ, the largest is given. An NQR line leaves out the hyperfine field of that order, which would split it.", "The remaining notes are on the crystal's structure and ground state.", "The crystal's structure is within 0.1 Å of space group R-3.", "In our tests on oxides, the gap in r²SCAN with a U missed measured ones by 0.5 eV on average, and was about as often too wide as too narrow.", "r²SCAN+U can choose the wrong magnetic order, or give one to a crystal that really has none.", "With a U, an order of the d orbitals can distort a crystal far more than it really does."], "caution": "Some of these results are doubtful; see the notes after them.", "values": {"sites": {"Ba": {"Vzz_1e21_V_per_m2": 0.87, "asymmetry": 0.5, "isotope": "137Ba", "quadrupole_coupling_size_MHz": 4.97, "highest_NQR_line_MHz": 2.58}, "Co": {"Vzz_1e21_V_per_m2": 8.9, "asymmetry": 0.44, "Vzz_axis": "at 47° to its shortest bond (to O)", "isotope": "59Co", "quadrupole_coupling_size_MHz": 90.4, "highest_NQR_line_MHz": 19.0}, "C": {"Vzz_1e21_V_per_m2": 2.95, "asymmetry": 0.02}, "O1": {"Vzz_1e21_V_per_m2": -12.8, "asymmetry": 0.93, "isotope": "17O", "quadrupole_coupling_size_MHz": 7.93, "highest_NQR_line_MHz": 2.12}, "O2": {"Vzz_1e21_V_per_m2": 12.4, "asymmetry": 1.0, "isotope": "17O", "quadrupole_coupling_size_MHz": 7.68, "highest_NQR_line_MHz": 2.03}, "O3": {"Vzz_1e21_V_per_m2": -12.5, "asymmetry": 0.99, "isotope": "17O", "quadrupole_coupling_size_MHz": 7.74, "highest_NQR_line_MHz": 2.05}}}, "structure": {"cell": {"a": 5.021, "b": 5.024, "c": 6.364, "alpha": 66.96, "beta": 89.83, "gamma": 60.12}, "sites": [["Ba", "1a", 0, 0, 0], ["Co", "1f", 0.5, 0, 0.5], ["C", "2i", 0.2408, 0.5213, 0.716], ["O", "2i", 0.0455, 0.3902, 0.2757], ["O", "2i", 0.339, 0.711, 0.7229], ["O", "2i", 0.4382, 0.2267, 0.7239]], "relaxed_in": "r²SCAN+U (U = 2.3 eV on Co)", "starting_structure": "a calculated one from the Alexandria database"}, "ground_state": {"method": "r²SCAN+U", "program": "dft", "energy_above_hull_meV_per_atom": 26, "magnetic_order": "antiferromagnetic"}, "notes_on_the_results": {"notes": ["By Löwdin's projections, Co's d orbitals hold 7.19 electrons, and dxy + dx²−y² − (dxz + dyz)/2 − dz² is +0.34, with z along the axis of Vzz. These counts move charge from anions to cations, so they compare only between sites with like neighbours, and to about 0.03 electron. A positive imbalance makes Vzz more positive, but uneven p orbitals, which aren't counted, often outweigh it.", "Where the asymmetry is near 1, Vzz's sign and axis say little.", "The remaining notes are on the crystal's structure and ground state.", "The crystal's relaxation began in space group R-3 with 10 atoms in the primitive cell, and didn't keep that symmetry.", "The electrons with a U may settle in several states, and this is the lowest that a search found in this cell."]}, "run_times": {"this_property": ["r²SCAN+U single point with electric field gradients (20 atoms, 180 k-points, spin-polarised): 23 s on 16 vCPUs (AMD EPYC).", "r²SCAN+U single point (20 atoms, 180 k-points, spin-polarised): 54 s on 16 vCPUs (AMD EPYC).", "Together these used 21 vCPU-minutes."]}}